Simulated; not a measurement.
{"formula": "Cu3VSe4", "space_group": "P-43m", "property": "second-order optical susceptibility", "method": {"name": "r²SCAN perturbation theory to third order, for the electrons at low frequency with the ions held", "program": "The DFT code, with our own scripts for the figures over directions", "known_error": "In our tests on CdTe, ZnGeP₂, GaAs and ZnO, whose gaps in r²SCAN are under 1.5 eV, the largest entries were 1.2, 1.2, 1.35 and 3.2 times those measured with infrared light (ZnO's by Zu et al., arXiv:2304.14532), and a smaller entry was far rougher."}, "notes": ["The response has local fields but no excitons, and keeps r²SCAN's own gap, which is about 1.0 eV on its k-mesh, though a mesh can miss the band edges.", "d is half of χ⁽²⁾, in Voigt's notation with x, y and z along a, b and c. Symmetry, and Kleinman's at low frequency, gives the entries that aren't listed, and all change sign in the inverted crystal.", "A powder's d is Kurtz and Perry's root mean square over orientations, which ignores phase matching. The largest d is a size, without its sign.", "Copper's filled 3d levels lie too high in r²SCAN, which often makes the gap far too narrow, so the electrons' response may be several times too large.", "A direction in square brackets is a lattice vector's.", "The remaining notes are on the crystal's structure and ground state.", "r²SCAN puts Cu's and Ag's filled d levels too high, so such a compound's gap is typically 0.6 to 1.1 eV too narrow, and can close."], "values": {"powder_d_pm_per_V": 5.35, "largest_d_with_pump_and_harmonic_polarised_alike_pm_per_V": 7.31, "light_polarised_for_that_d": "along [111]", "d_pm_per_V": {"d14": -6.33}, "refractive_index": 2.78, "miller_ratio_pm_per_V": 0.018}, "structure": {"cell": {"a": 5.582}, "sites": [["Cu", "3c", 0, 0.5, 0.5], ["V", "1b", 0.5, 0.5, 0.5], ["Se", "4e", 0.2573, 0.2573, 0.2573]], "relaxed_in": "r²SCAN", "starting_structure": "a calculated one from the Materials Project"}, "ground_state": {"method": "r²SCAN", "program": "dft", "energy_above_hull_meV_per_atom": 0, "magnetic_order": "none"}, "notes_on_the_results": {"notes": ["Miller's ratio is the powder's d over the cube of the mean linear susceptibility. The run bounds its own numerical error at 0.02 pm/V in an entry of d."]}, "run_times": {"this_property": ["r²SCAN DFPT Raman tensors and χ⁽²⁾ with their ground state (8 atoms, 4×4×4 k-mesh, further k-points of its own for the field's response): 43 s on 16 vCPUs (AMD EPYC)."]}}